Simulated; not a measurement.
{"formula": "K3CeZr2Se6", "space_group": "C2/m", "property": "relaxed structure and formation energy", "method": {"name": "r²SCAN+rVV10", "program": "dft", "known_error": "On compounds with a large volume per atom in our tests, it missed measured formation enthalpies by 0.06 eV per atom and volumes by 1.7% on average. Its competing phases and elements may have used any of our builds. Put on one zero, their energies agreed within 0.13 meV per atom in nine of ten, but about one magnetic run in fifty ended in another state."}, "notes": ["A learned potential took the relaxation's first steps, and DFT finished it. No distortion of lower symmetry was looked for, except any that an order of spins or orbitals brings, so the crystal may be unstable against one.", "The hull is built from a list of measured and predicted phases of these elements, in the same method. Most of those were relaxed by a learned potential and then loosely by DFT, which in a few left the potential's cell as it was.", "In our tests the cohesive energies of 22 transition metals missed by 0.4 eV per atom on average, and a compound carries its elements' errors in proportion.", "The states at the Fermi level are averaged over about 0.1 eV.", "A label such as K1 counts that element's sites, in the structure's order.", "The formation energy is relative to bcc K, fcc Ce, ω-Zr (lower in r²SCAN+rVV10 than its usual form) and trigonal Se.", "Our list of phases has no other structure of this formula, so none was compared.", "r²SCAN leaves the 4f electron of trivalent Ce at the Fermi level, which can make an insulator a metal. A partly filled 4f shell has several states in r²SCAN, and a calculation can end in one that is up to 0.1 eV per atom above the lowest.", "r²SCAN+rVV10 can give a metal moments that are too large, or that the real one lacks, and can choose the wrong order.", "The moment on Ce is the spin alone, without the orbital moment, which opposes the spin and is usually larger."], "caution": "Some of these results are doubtful; see the notes after them.", "values": {"formation_energy_eV_per_atom": -1.694, "energy_above_hull_meV_per_atom": 42, "cohesive_energy_eV_per_atom": 4.64, "band_gap_eV": 0.0, "states_at_fermi_level_per_eV_per_atom": 0.32, "unenhanced_sommerfeld_coefficient_mJ_per_K2_per_mol_of_atoms": 0.75, "density_g_per_cm3": 4.66, "volume_Å3_per_atom": 27.13, "magnetic_order": "antiferromagnetic", "kind_of_order_is_decided_in_this_method": false, "net_moment_μB_per_formula_unit": 0.0, "dimensions_of_bonding": 3, "is_polar": false, "nearest_neighbours_Å": {"Zr–Se": 2.74, "Ce–Se": 2.93, "K–Se": 3.15}, "neighbours": {"K1": "6 Se (2 at 3.15 and 4 at 3.27 Å) [KSe₆ octahedron, angles 75 to 105°]", "K2": "6 Se (2 at 3.17, 2 at 3.25 and 2 at 3.28 Å) [KSe₆ octahedron, angles 75 to 106°]", "Ce": "6 Se (2 at 2.93 and 4 at 2.95 Å) [CeSe₆ octahedron, angles 86 to 94°]", "Zr": "6 Se (2 at 2.74, 2 at 2.78 and 2 at 2.80 Å) [ZrSe₆ octahedron, angles 83 to 95°]", "Se1": "2 Zr at 2.80 Å, 1 Ce at 2.93 Å and 3 K (1 at 3.15 and 2 at 3.25 Å)", "Se2": "2 Zr at 2.74 and 2.78 Å, 1 Ce at 2.95 Å and 3 K (1 at 3.17, 1 at 3.27 and 1 at 3.28 Å)"}, "shortest_distances_of_other_pairs_Å": {"K–K": 3.9, "Zr–Zr": 3.98}, "lowest_mixture_of_other_formulas": [{"formula": "K2ZrSe3", "space_group": "C2/m", "share_of_atoms": 0.5, "formation_energy_eV_per_atom": -1.59, "structure_is_by_analogy": true}, {"formula": "KCeSe2", "space_group": "R-3m", "share_of_atoms": 0.333, "formation_energy_eV_per_atom": -2.028, "structure_is_by_analogy": true}, {"formula": "ZrSe", "space_group": "P-6m2", "share_of_atoms": 0.167, "formation_energy_eV_per_atom": -1.592, "structure_is_from": "the Materials Project"}], "energy_above_that_mixture_meV_per_atom": 42}, "structure": {"cell": {"a": 6.981, "b": 12.217, "c": 7.998, "beta": 107.36}, "sites": [["K", "2a", 0, 0, 0], ["K", "4g", 0, 0.3404, 0], ["Ce", "2d", 0, 0.5, 0.5], ["Zr", "4h", 0, 0.1716, 0.5], ["Se", "4i", 0.2136, 0, 0.7037], ["Se", "8j", 0.2464, 0.3236, 0.7105]], "relaxed_in": "r²SCAN+rVV10", "before_relaxation": {"source": "a calculated one from the Alexandria database", "space_group": "C2/m", "cell": {"a": 7.038, "b": 12.209, "c": 8.123, "beta": 106.89}, "sites": [["K", "2a", 0, 0, 0], ["K", "4g", 0, 0.3372, 0], ["Ce", "2d", 0, 0.5, 0.5], ["Zr", "4h", 0, 0.1675, 0.5], ["Se", "4i", 0.2179, 0, 0.7043], ["Se", "8j", 0.2439, 0.3249, 0.7058]]}}, "notes_on_the_results": {"notes": ["Through its 6 Se, Ce shares edges with 6 Zr. Through its 6 Se, Zr shares edges with 3 Ce and 3 Zr. That count leaves out K.", "The magnetic order is undecided, since the lowest states are too close to rank with confidence.", "In its magnetic order, a distortion strains the crystal by up to 1.0% and shifts atoms by up to 0.09 Å, which is averaged out in the structure that is given. Before that averaging, Zr has 6 Se at 2.73 to 2.83 Å."]}, "run_times": {"relaxation_and_ground_state": ["The learned potential PET-MAD, first guess at the structure, which DFT may not use (12 atoms): 12 s on 4 vCPUs (AMD EPYC).", "r²SCAN+rVV10 single point (12 atoms, 30 k-points, spin-polarised): 35 s on 4 vCPUs (Intel Xeon).", "r²SCAN+rVV10 single point, 7 runs: from 15 s (12 atoms, 180 k-points, light settings) to 3.9 min (24 atoms, 144 k-points, spin-polarised) on 16 vCPUs (Intel Xeon), summing to 13 min.", "r²SCAN+rVV10 relaxation, 2 runs (12 atoms, spin-polarised): 6.7 min (108 k-points, 7 steps) and 8.0 min (294 k-points, 4 steps) on 16 vCPUs (Intel Xeon).", "r²SCAN+rVV10 single point, 14 runs (spin-polarised): from 84 s to 27 min (both of those: 24 atoms, 80 k-points, light settings) on 16 vCPUs, summing to 1.7 h.", "r²SCAN+rVV10 relaxation, 2 runs (24 atoms, spin-polarised): 3.0 min (72 k-points, 6 steps) and 9.2 min (144 k-points, 5 steps) on 16 vCPUs (Intel Xeon).", "r²SCAN+rVV10 single point with band energies (24 atoms, 144 k-points, bands at 226 k-points, spin-polarised): 5.0 min on 16 vCPUs (Intel Xeon).", "Together these used 39 vCPU-hours."]}}